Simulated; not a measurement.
{"material": "SnSb₂Te₄ on Sb₂Te₂Se", "family": "stacked monolayers of unlike semiconductors", "design": {"first": "Sb2Te2Se", "second": "SnSb2Te4"}, "what": "The band offsets of one monolayer on another. The barrier for an electron is the second sheet's conduction edge less the first's, and for a hole the first's valence edge less the second's. Where a sheet's two faces are of different elements, the one named last faces the other sheet. A polar sheet's free structure may be given either way up. No sheet's stability was tested. Structures are Cartesian, in Å.", "method": "Each free sheet is relaxed in r²SCAN+rVV10 within its structure type, after a rough relaxation in PBEsol. Its band edges against the vacuum are HSE06's, with r²SCAN's shift by spin–orbit coupling. A slightly strained common cell, relaxed in r²SCAN+rVV10, adds the dipole that joining makes. It stands for a twisted or incommensurate stack, on which the spacing and binding depend. The sheets' mixing of states and screening of each other are left out, as are excitons, and an alloy is one ordered cell. All is in VASP, without spin polarisation.", "check_against_measurements": {"summary": "No barrier for electrons was scored against a measurement in this family. Five between dichalcogenides of Mo, W or Pt were missed by 0.07 eV on average (Baranowski 2017, Li 2021, Catanzaro 2023, Zhao 2024, Zhang 2025). The one that was found for another sheet, from MoS₂ into BN, is converted from two measurements for holes that disagree (Xing 2020, Huberich 2026), and the calculation is 1.3 eV under their mean. The barrier for holes failed its check, mostly through doubtful measurements that it missed by up to 2.8 eV, as from WSe₂ into SnS₂ (Zribi 2019). It was 0.4 to 0.5 eV too small into BN from three dichalcogenides (Ulstrup 2019, Sushko 2020, Magorrian 2022), and 0.4 too large from MoSe₂ into PbI₂ (Xiao 2020). From WS₂ into GaS it is 0.97 eV, against 0.58 for stoichiometric GaS and 0.92 for a sulphur-poor film (Lu 2021). The least change below is a guess from those misses. No binding energy was checked.", "properties": {"barrier for electrons": {"bar": "unchecked", "least_change_taken_as_resolved": "0.6 eV"}}, "failed": {"barrier for holes": "an error in a change of 1.12 eV, against a bar of 0.35 and 1.07 for predicting no change, mostly through three doubtful measurements among nine"}}, "caution": "Some of these results are doubtful; see the notes after them.", "first": {"name": "Sb2Te2Se", "formula": "Sb2Te2Se", "structure_type": "five planes, like Bi₂Te₃", "edges_against_the_facing_vacuum_eV": {"r2SCAN": {"valence": -5.104, "conduction": -4.239}, "HSE06": {"valence": -5.261, "conduction": -4.224}, "HSE06_with_spin_orbit_shift": {"valence": -5.204, "conduction": -4.442}}, "edges_in_this_cell's_zone": ["0.13 Å⁻¹ from Γ", "Γ"], "gap_eV": 0.762, "least_direct_gap_eV": 0.949, "vacuum_rise_from_far_to_facing_side_eV": 0.0, "before_relaxing": {"symbols": ["Te", "Sb", "Se", "Sb", "Te"], "cell": [[4.245, 0.0, 0.0], [-2.1225, 3.676278, 0.0], [0.0, 0.0, 18.845763]], "positions": [[0.0, 0.0, 7.0], [0.0, 2.450852, 8.415], [2.1225, 1.225426, 9.422881], [0.0, 0.0, 10.430763], [0.0, 2.450852, 11.845763]]}, "relaxed": {"symbols": ["Te", "Sb", "Se", "Sb", "Te"], "cell": [[4.186684, 0.0, 0.0], [-2.093342, 3.625775, 0.0], [0.0, 0.0, 21.052656]], "positions": [[0.0, 0.0, 7.0], [0.0, 2.417183, 8.733736], [2.093342, 1.208592, 10.526328], [-0.0, 0.0, 12.31892], [0.0, 2.417183, 14.052656]]}}, "second": {"name": "SnSb2Te4", "formula": "SnSb2Te4", "structure_type": "seven planes, like GeBi₂Te₄", "edges_against_the_facing_vacuum_eV": {"r2SCAN": {"valence": -5.018, "conduction": -4.162}, "HSE06": {"valence": -5.117, "conduction": -4.16}, "HSE06_with_spin_orbit_shift": {"valence": -5.003, "conduction": -4.419}}, "edges_in_this_cell's_zone": ["0.12 Å⁻¹ from Γ", "Γ"], "gap_eV": 0.585, "least_direct_gap_eV": 0.7, "vacuum_rise_from_far_to_facing_side_eV": 0.0, "before_relaxing": {"symbols": ["Sn", "Te", "Te", "Sb", "Sb", "Te", "Te"], "cell": [[4.36111, 0.0, 0.0], [-2.180555, 3.776832, 0.0], [0.0, 0.0, 25.060336]], "positions": [[0.0, 0.0, 12.530168], [0.0, 2.517888, 10.63714], [2.180555, 1.258944, 14.423196], [2.180555, 1.258944, 8.655442], [-0.0, 2.517888, 16.404894], [0.0, 0.0, 7.0], [0.0, 0.0, 18.060336]]}, "relaxed": {"symbols": ["Sn", "Te", "Te", "Sb", "Sb", "Te", "Te"], "cell": [[4.321106, 0.0, 0.0], [-2.160553, 3.742188, 0.0], [0.0, 0.0, 25.060537]], "positions": [[0.0, 0.0, 12.530268], [-0.0, 2.494792, 10.636823], [2.160553, 1.247396, 14.423714], [2.160553, 1.247396, 8.658553], [-0.0, 2.494792, 16.401983], [0.0, 0.0, 7.0], [0.0, 0.0, 18.060537]]}}, "alignment": "type I, with both carriers lowest in SnSb₂Te₄", "barriers_from_first_into_second_eV": {"electron": -0.075, "hole": -0.102}, "stack": {"principal_strains": [[0.0162, 0.0162], [-0.0154, -0.0154]], "spacing_A": 3.559, "rigid_binding_meV_per_A2": 15.64, "rise_of_second_sheet_by_the_dipole_eV": -0.099, "before_relaxing": {"symbols": ["Te", "Sb", "Se", "Sb", "Te", "Te", "Sb", "Se", "Sb", "Te", "Te", "Sb", "Se", "Sb", "Te", "Te", "Sb", "Se", "Sb", "Te", "Te", "Sb", "Se", "Sb", "Te", "Te", "Sb", "Se", "Sb", "Te", "Te", "Sb", "Se", "Sb", "Te", "Sn", "Te", "Te", "Sb", "Sb", "Te", "Te", "Sn", "Te", "Te", "Sb", "Sb", "Te", "Te", "Sn", "Te", "Te", "Sb", "Sb", "Te", "Te", "Sn", "Te", "Te", "Sb", "Sb", "Te", "Te", "Sn", "Te", "Te", "Sb", "Sb", "Te", "Te", "Sn", "Te", "Te", "Sb", "Sb", "Te", "Te", "Sn", "Te", "Te", "Sb", "Sb", "Te", "Te"], "cell": [[11.256153, 0.0, 0.0], [-5.628077, 9.748115, 0.0], [0.0, 0.0, 35.695193]], "positions": [[7.236099, 1.392588, 7.0], [4.824066, 0.928392, 8.733736], [5.628076, 3.249372, 10.526328], [7.236099, 1.392588, 12.31892], [4.824066, 0.928392, 14.052656], [6.432088, 5.570351, 7.0], [4.020055, 5.106156, 8.733736], [4.824065, 7.427135, 10.526328], [6.432088, 5.570351, 12.31892], [4.020055, 5.106156, 14.052656], [3.216044, 2.785176, 7.0], [0.804011, 2.32098, 8.733736], [1.608021, 4.641959, 10.526328], [3.216044, 2.785176, 12.31892], [0.804011, 2.32098, 14.052656], [0.0, 0.0, 7.0], [3.216044, 9.283919, 8.733736], [9.648131, 1.856784, 10.526328], [0.0, 0.0, 12.31892], [3.216044, 9.283919, 14.052656], [2.412033, 6.962939, 7.0], [0.0, 6.498743, 8.733736], [0.80401, 8.819723, 10.526328], [2.412033, 6.962939, 12.31892], [0.0, 6.498743, 14.052656], [-0.804011, 4.177764, 7.0], [8.04011, 3.713568, 8.733736], [-2.412033, 6.034547, 10.526328], [-0.804011, 4.177764, 12.31892], [8.04011, 3.713568, 14.052656], [-1.608022, 8.355527, 7.0], [-4.020055, 7.891331, 8.733736], [2.412033, 0.464196, 10.526328], [-1.608022, 8.355527, 12.31892], [-4.020055, 7.891331, 14.052656], [1.918022, 8.525527, 23.164925], [2.722033, 6.204547, 25.05837], [0.31, 6.668743, 21.271479], [0.31, 6.668743, 27.03664], [2.722033, 6.204547, 19.29321], [1.918022, 8.525527, 28.695193], [1.918022, 8.525527, 17.634656], [5.134066, 5.740351, 23.164925], [5.938077, 3.419372, 25.05837], [3.526044, 3.883568, 21.271479], [3.526044, 3.883568, 27.03664], [5.938077, 3.419372, 19.29321], [5.134066, 5.740351, 28.695193], [5.134066, 5.740351, 17.634656], [8.35011, 2.955176, 23.164925], [9.154121, 0.634196, 25.05837], [6.742088, 1.098392, 21.271479], [6.742088, 1.098392, 27.03664], [9.154121, 0.634196, 19.29321], [8.35011, 2.955176, 28.695193], [8.35011, 2.955176, 17.634656], [-2.102033, 7.132939, 23.164925], [-1.298022, 4.81196, 25.05837], [7.546099, 5.276155, 21.271479], [7.546099, 5.276155, 27.03664], [-1.298022, 4.81196, 19.29321], [-2.102033, 7.132939, 28.695193], [-2.102033, 7.132939, 17.634656], [1.114011, 4.347764, 23.164925], [1.918022, 2.026784, 25.05837], [-0.494011, 2.49098, 21.271479], [-0.494011, 2.49098, 27.03664], [1.918022, 2.026784, 19.29321], [1.114011, 4.347764, 28.695193], [1.114011, 4.347764, 17.634656], [4.330055, 1.562588, 23.164925], [-0.494011, 8.989723, 25.05837], [-2.906044, 9.453919, 21.271479], [-2.906044, 9.453919, 27.03664], [-0.494011, 8.989723, 19.29321], [4.330055, 1.562588, 28.695193], [4.330055, 1.562588, 17.634656], [0.31, 0.17, 23.164925], [6.742088, 7.597135, 25.05837], [4.330055, 8.061331, 21.271479], [4.330055, 8.061331, 27.03664], [6.742088, 7.597135, 19.29321], [0.31, 0.17, 28.695193], [0.31, 0.17, 17.634656]]}, "relaxed": {"symbols": ["Te", "Sb", "Se", "Sb", "Te", "Te", "Sb", "Se", "Sb", "Te", "Te", "Sb", "Se", "Sb", "Te", "Te", "Sb", "Se", "Sb", "Te", "Te", "Sb", "Se", "Sb", "Te", "Te", "Sb", "Se", "Sb", "Te", "Te", "Sb", "Se", "Sb", "Te", "Sn", "Te", "Te", "Sb", "Sb", "Te", "Te", "Sn", "Te", "Te", "Sb", "Sb", "Te", "Te", "Sn", "Te", "Te", "Sb", "Sb", "Te", "Te", "Sn", "Te", "Te", "Sb", "Sb", "Te", "Te", "Sn", "Te", "Te", "Sb", "Sb", "Te", "Te", "Sn", "Te", "Te", "Sb", "Sb", "Te", "Te", "Sn", "Te", "Te", "Sb", "Sb", "Te", "Te"], "cell": [[11.256153, 0.0, 0.0], [-5.628077, 9.748115, 0.0], [0.0, 0.0, 35.705402]], "positions": [[7.238388, 1.395771, 7.000009], [4.819718, 0.932462, 8.706456], [5.626328, 3.246676, 10.471568], [7.241777, 1.386491, 12.215494], [4.84396, 0.906371, 13.923547], [6.424942, 5.570381, 7.000837], [4.028281, 5.109845, 8.702868], [4.809627, 7.432553, 10.463078], [6.431447, 5.580059, 12.23292], [3.999675, 5.086859, 13.949126], [3.217551, 2.782112, 7.001194], [0.803902, 2.313836, 8.703324], [1.611171, 4.641003, 10.493862], [3.203983, 2.788516, 12.232145], [0.800315, 2.310305, 13.970675], [0.002403, 0.002335, 7.0], [3.219128, 9.282607, 8.706227], [9.654369, 1.870622, 10.469818], [0.002666, 0.000747, 12.257601], [3.242762, 9.29778, 13.957869], [2.407716, 6.964736, 7.002075], [-0.003561, 6.500106, 8.692846], [0.808176, 8.823557, 10.484023], [2.404707, 6.960307, 12.247331], [0.004183, 6.502821, 13.980075], [-0.800175, 4.181506, 7.002011], [8.039123, 3.708588, 8.705047], [-2.420101, 6.025432, 10.480009], [-0.79422, 4.185051, 12.241434], [8.022932, 3.743038, 13.925393], [-1.606433, 8.347932, 7.00153], [-4.022306, 7.895323, 8.70913], [2.423796, 0.455267, 10.461728], [-1.606507, 8.343675, 12.243188], [-4.030194, 7.895469, 13.971371], [1.925022, 8.527662, 23.118053], [2.722208, 6.201872, 25.021623], [0.313131, 6.668867, 21.187121], [0.309684, 6.66899, 27.021183], [2.716227, 6.203453, 19.192863], [1.919035, 8.523719, 28.703707], [1.894566, 8.520926, 17.508237], [5.136107, 5.744598, 23.109744], [5.938473, 3.41883, 25.030996], [3.523722, 3.885735, 21.195867], [3.529525, 3.881702, 27.020264], [5.937297, 3.424898, 19.230612], [5.135207, 5.741073, 28.704525], [5.164917, 5.75933, 17.517969], [8.349978, 2.954823, 23.110114], [9.152128, 0.632367, 25.02573], [6.739471, 1.095186, 21.198495], [6.741542, 1.100717, 27.018451], [9.15906, 0.625098, 19.206067], [8.35031, 2.95512, 28.705196], [8.361127, 2.919962, 17.543881], [-2.104273, 7.136889, 23.111671], [-1.297137, 4.81234, 25.022509], [7.555516, 5.278402, 21.202044], [7.542735, 5.271897, 27.019434], [-1.288153, 4.818648, 19.199176], [-2.101799, 7.134789, 28.701933], [-2.107618, 7.130175, 17.494509], [1.113598, 4.342262, 23.116794], [1.915882, 2.029993, 25.023219], [-0.505412, 2.49176, 21.203507], [-0.493788, 2.492526, 27.022798], [1.906379, 2.032231, 19.198117], [1.112371, 4.347649, 28.702353], [1.122973, 4.352187, 17.49035], [4.326599, 1.560835, 23.109063], [-0.494257, 8.991041, 25.024982], [-2.905088, 9.463806, 21.212536], [-2.903987, 9.452959, 27.022404], [-0.494406, 8.979316, 19.205675], [4.328405, 1.562416, 28.705402], [4.309681, 1.588757, 17.546267], [0.310648, 0.166786, 23.105394], [6.745124, 7.596968, 25.022326], [4.332098, 8.049336, 21.212986], [4.328343, 8.061857, 27.023262], [6.746195, 7.601793, 19.188616], [0.309039, 0.169027, 28.703638], [0.307062, 0.163519, 17.490335]]}}, "notes_on_the_results": {"warnings": ["One barrier is too near zero for this method to settle the type of alignment."]}, "run_times": ["r²SCAN+rVV10 relaxation of a free sheet in VASP, on 8×8 k-points, 2 runs (5 to 7 atoms): 630 to 935 s each on 16 vCPUs (AMD EPYC).", "r²SCAN and HSE06 bands of a free sheet in VASP, on 12×12 k-points, 2 runs (5 to 7 atoms): 254 to 461 s each on 16 vCPUs (AMD EPYC).", "r²SCAN bands of a free sheet with spin–orbit coupling in VASP, on 24×24 k-points, 2 runs (5 to 7 atoms): 372 to 1,059 s each on 16 vCPUs (AMD EPYC, Intel Xeon).", "r²SCAN+rVV10 search for the stack's spacing in VASP, on 2×2 k-points (84 atoms): 2,017 s on 60 vCPUs (AMD EPYC).", "r²SCAN+rVV10 relaxation of the stack in VASP, on 2×2 k-points (84 atoms): 5,171 s on 60 vCPUs (AMD EPYC).", "r²SCAN+rVV10 energy and dipole of the stack in VASP, on 2×2 k-points (84 atoms): 729 s on 60 vCPUs (AMD EPYC).", "r²SCAN+rVV10 energy and dipole of the stack's lower sheet in VASP, on 2×2 k-points (35 atoms): 665 s on 60 vCPUs (AMD EPYC).", "r²SCAN+rVV10 energy and dipole of the stack's upper sheet in VASP, on 2×2 k-points (49 atoms): 407 s on 60 vCPUs (Intel Xeon)."]}